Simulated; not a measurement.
{"formula": "CaSi2", "space_group": "R-3m", "property": "dilute substitutional solute", "of": {"solute": "Cu"}, "method": {"name": "r²SCAN supercell, relaxed in a fixed cell and corrected for its strain", "program": "dft", "known_error": "In pure non-magnetic metals, plain r²SCAN missed 22 measured heats of solution by 0.13 eV on average and up to 0.5, 32 changes of volume by 0.6 Å³ and up to 3.8, with transition metals' the worst, and 18 bindings with a vacancy by 0.07 eV and up to 0.2, and all three heats at saturation were 0.3 to 0.7 eV too high; no compound was checked."}, "notes": ["One atom of Cu took the place of one of Si or Ca in a supercell of 48 atoms that repeats every 10.3 Å, and the atoms were relaxed in the fixed cell. Each of two unlike sites was calculated.", "Only the kinds of vacancy beside the solute were calculated, and the host's commonest may be another."], "structure": {"cell": {"a": 3.837, "c": 15.823}, "sites": [["Ca", "3a", 0, 0, 0], ["Si", "6c", 0, 0, 0.197]], "relaxed_in": "r²SCAN", "starting_structure": "a calculated one from the Materials Project"}, "values": {"replaces": "Si", "heat_of_solution_from_its_element_eV": 1.1, "chemical_potential_of_the_replaced_atom_for_that_heat_from_its_element_eV": -0.07, "heat_of_solution_at_saturation_eV": 1.99, "change_of_volume_Å3_per_solute_atom": 4.4, "strongest_binding_with_a_neighbouring_vacancy_eV": 0.66, "that_vacancy_is_of": "Si"}, "ground_state": {"method": "r²SCAN", "program": "dft", "energy_above_hull_meV_per_atom": 0, "magnetic_order": "none"}, "notes_on_the_results": {"notes": ["Its heat of solution on Si is 1.10 eV, counted from fcc Cu (space group Fm-3m). That is for the growth of the host that favours the solute most, with a chemical potential, counted from the element at 0 K, of −0.07 eV for Si, in equilibrium with solid Ca₃Si₄ from the Materials Project. The heat would be 1.33 eV on Ca, in the growth that favours each. So those differences needn't be site preferences. The Cu prefers the site of Si to that of Ca by 0.37 eV where the host is grown poorest in Si, and the site of Si to that of Ca by 0.16 eV where it is poorest in Ca. At saturation the heat on Si is 1.99 eV, with chemical potentials, counted from the elements at 0 K, of −0.83 eV for Cu and 0.00 eV for Si, in equilibrium with solid Ca₂CuSi₃ (structure by analogy). That heat depends on how stable solid Ca₂CuSi₃ really is, for which only a predicted structure was used. The higher the heat at saturation, the less dissolves.", "With the Cu on Si, relaxing moves the nearest atoms: 3 Si by 0.03 Å inwards. The Cu ends 0.20 Å off the site, and as nearest neighbours has 3 Si at 2.32 Å. By the cell's stress and the host's bulk modulus, each atom of Cu would swell the crystal by 4.4 Å³, or 20% of a mean atom's volume. The Cu has next to no moment.", "On Ca the Cu would change the volume by −7.4 Å³, ends 1.16 Å off the site, and has 4 Si at 2.52 to 2.91 Å and 2 Ca at 3.00 Å.", "Its binding energy with a vacancy of Si at 2.41 Å is 0.66 eV, so they attract. There the Cu, which is on Si, moves 0.26 Å away from the empty site. That is counted from the solute and the vacancy in cells of their own, with every cell corrected for its strain.", "No site between the atoms was calculated. Each cell was relaxed again after the Cu, or a lone vacancy's neighbour, had been pushed 0.3 Å off its place, so that no symmetry could hold it. That lowered the cell's energy by 0.51 eV for the lone Cu on Ca, and the results above are for that form. A lower form may still have been missed. Zero-point motion and the entropy of vibrations are left out."]}, "run_times": {"this_property": ["Choice of a supercell: 4 s on 16 vCPUs (AMD EPYC).", "r²SCAN single point (3 atoms, 2,800 k-points): 15 s on 16 vCPUs (AMD EPYC).", "r²SCAN single point, 11 runs: from 14 s (3 atoms, 2,800 k-points) to 3.0 min (48 atoms, 175 k-points) on 16 vCPUs (AMD EPYC), summing to 12 min.", "r²SCAN relaxation in a fixed cell, 13 runs (3×3×3 k-mesh): from 15 s (48 atoms, 4 steps) to 83 s (48 atoms, 8 steps) on 16 vCPUs (AMD EPYC), summing to 8.7 min.", "Together these used 5.6 vCPU-hours.", "Its runs, timed or not, include those on the perfect crystal, but not any shared ones behind its elements' energies and its competing phases."]}}